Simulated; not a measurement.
{"formula": "Mg3CoRh2Sn3", "space_group": "P-62m", "property": "relaxed structure and formation energy", "method": {"name": "r²SCAN", "program": "dft", "known_error": "On magnetic metals in our tests, it missed measured formation enthalpies by 0.08 eV per atom and volumes by 2% on average. Its competing phases and elements may have used any of our builds. Put on one zero, their energies agreed within 0.13 meV per atom in nine of ten, but about one magnetic run in fifty ended in another state."}, "notes": ["A learned potential took the relaxation's first steps, and DFT finished it. No distortion of lower symmetry was looked for, except any that an order of spins or orbitals brings, so the crystal may be unstable against one.", "The values with spin–orbit coupling rest on a further run, with no atom moved and the spins started along c. All the others leave it out.", "The hull is built from a list of measured and predicted phases of these elements, in the same method. Most of those were relaxed by a learned potential and then loosely by DFT, which in a few left the potential's cell as it was.", "In our tests the cohesive energies of 22 transition metals missed by 0.4 eV per atom on average, and a compound carries its elements' errors in proportion.", "The states at the Fermi level are averaged over about 0.1 eV.", "Our list of phases has no other structure of this formula, so none was compared.", "r²SCAN puts the magnetic metals Cr, Fe and Co too low in energy beside many of their compounds, so one that has been made can seem unstable, most of all where that element is among its competing phases. In our tests, the formation energies of CoSb, Co₂P, Zr₂Co, HfCo₂, FeGe, FeSi and Cr₃Si lay about 0.1 to 0.2 eV per atom above measured ones, but those of Pt's alloys with Cr or Fe (CrPt₃, FePt, FePt₃ and Fe₃Pt) lay about as far below. r²SCAN puts grey tin, the reference for Sn, about 0.1 eV per atom too far below white tin, the metal (against the real difference in Mehl et al., arXiv:2010.07168). So a metal's formation energy can be about 0.1 eV too high for each Sn atom, as our fit to measured intermetallics also finds, with a wide scatter. That changes its energy above the hull only where elemental Sn is a competing phase.", "r²SCAN can give a metal moments that are too large, or that the real one lacks, and can choose the wrong order."], "caution": "Some of these results are doubtful; see the notes after them.", "values": {"formation_energy_eV_per_atom": -0.319, "energy_above_hull_meV_per_atom": 72, "cohesive_energy_eV_per_atom": 3.71, "band_gap_eV": 0.0, "states_at_fermi_level_per_eV_per_atom": 0.42, "unenhanced_sommerfeld_coefficient_mJ_per_K2_per_mol_of_atoms": 1.0, "density_g_per_cm3": 7.33, "volume_Å3_per_atom": 17.47, "magnetic_order": "ferromagnetic", "kind_of_order_is_decided_in_this_method": false, "net_moment_μB_per_formula_unit": 0.76, "formation_energy_with_spin_orbit_eV_per_atom": -0.317, "band_gap_with_spin_orbit_eV": 0.0, "states_at_fermi_level_with_spin_orbit_per_eV_per_atom": 0.43, "dimensions_of_bonding": 3, "is_polar": false, "nearest_neighbours_Å": {"Co–Sn": 2.63, "Rh–Sn": 2.72, "Mg–Rh": 2.83}, "neighbours": {"Mg": "4 Rh at 2.83 Å, 1 Co at 2.89 Å, 6 Sn (2 at 2.99 and 4 at 3.05 Å) and 2 Mg at 3.27 Å", "Co": "6 Sn at 2.63 Å and 3 Mg at 2.89 Å", "Rh": "3 Sn at 2.72 Å, 6 Mg at 2.83 Å and 2 Rh at 3.27 Å", "Sn": "2 Co at 2.63 Å, 2 Rh at 2.72 Å, 6 Mg (2 at 2.99 and 4 at 3.05 Å) and 2 Sn at 3.27 Å"}, "shortest_distances_of_other_pairs_Å": {"Co–Co": 3.27}, "lowest_mixture_of_other_formulas": [{"formula": "MgRhSn2", "space_group": "Cmcm", "share_of_atoms": 0.444, "formation_energy_eV_per_atom": -0.402, "structure_is_by_analogy": true}, {"formula": "Mg2RhSn", "space_group": "P6_3/mmc", "share_of_atoms": 0.444, "formation_energy_eV_per_atom": -0.479, "structure_is_from": "OQMD"}, {"formula": "Co", "share_of_atoms": 0.111}], "energy_above_that_mixture_meV_per_atom": 72}, "structure": {"cell": {"a": 7.45, "c": 3.271}, "sites": [["Mg", "3f", 0.3886, 0, 0], ["Co", "1a", 0, 0, 0], ["Rh", "2d", "1/3", "2/3", 0.5], ["Sn", "3g", 0.7243, 0, 0.5]], "relaxed_in": "r²SCAN", "before_relaxation": {"source": "a calculated one from the Alexandria database", "space_group": "P-62m", "cell": {"a": 7.456, "c": 3.344}, "sites": [["Mg", "3f", 0.3904, 0, 0], ["Co", "1a", 0, 0, 0], ["Rh", "2d", "1/3", "2/3", 0.5], ["Sn", "3g", 0.7282, 0, 0.5]]}}, "notes_on_the_results": {"notes": ["The formation energy is relative to hcp Mg, ferromagnetic fcc Co (lower in r²SCAN than its usual form), fcc Rh and grey Sn.", "The magnetic order is undecided, since the lowest states are too close to rank with confidence."]}, "run_times": {"relaxation_and_ground_state": ["The learned potential PET-OMat, first guess at the structure, which DFT may not use (9 atoms): 9 s on 4 vCPUs (Intel Xeon).", "r²SCAN single point, 7 runs (9 atoms): from 12 s (324 k-points, light settings) to 60 s (720 k-points, spin-polarised) on 4 vCPUs (AMD EPYC), summing to 3.5 min.", "r²SCAN single point, 4 runs (spin-polarised): from 29 s (36 atoms, 81 k-points, light settings) to 98 s (36 atoms, 144 k-points, light settings) on 16 vCPUs (AMD EPYC), summing to 3.7 min.", "r²SCAN relaxation, 2 runs (spin-polarised): 13 s (9 atoms, 300 k-points, 5 steps) and 63 s (18 atoms, 360 k-points, 4 steps) on 16 vCPUs (AMD EPYC).", "r²SCAN single point, 2 runs (18 atoms, spin-polarised, light settings): 78 s (162 k-points) and 2.7 min (216 k-points) on 16 vCPUs (AMD EPYC).", "r²SCAN single point with band energies (9 atoms, 720 k-points, bands at 144 k-points, spin-polarised): 28 s on 16 vCPUs (AMD EPYC).", "r²SCAN single point with density of states (9 atoms, 144 k-points, 1,152-point k-mesh for the density of states, spin-polarised): 16 s on 16 vCPUs (AMD EPYC).", "r²SCAN+SOC single point with density of states (9 atoms, 144 k-points, 1,152-point k-mesh for the density of states): 27 s on 16 vCPUs (AMD EPYC).", "Together these used 3.0 vCPU-hours."]}}